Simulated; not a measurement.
{"formula": "C6H9IO4", "space_group": "P2_12_12_1", "property": "orbital make-up of the electronic states", "method": {"name": "r²SCAN+rVV10, with Löwdin's projections of the states", "program": "our DFT code", "known_error": "In our tests on 61 crystals, our DFT code and VASP agreed within 0.05 eV on a centre and 1 point on a share nine times in ten, but another choice of orbitals often changes a share by 10 to 60% of itself, and typically moves a centre by 0.1 eV, or by 0.3 for an early metal's d and 0.7 for a metal's p."}, "notes": ["Our DFT code projects the states on free atoms' orbitals, made orthogonal by Löwdin's method, and our own script averages over energy, so counts and shares are approximate.", "A shell's centre is the mean energy of the middle 80% of its filled states, over all its element's atoms, and its marks are the means around their 10% and 90% points. Its count includes its share of the bonds, so a formally empty shell has one too.", "Energies are from the valence-band top, and states are counted down to −12 eV. A shell may have gaps between its marks, so its centre is a mean and needn't be a level. Weight in a distant band can pull a mark far out, and the centre too.", "The shares of the highest filled and the lowest empty state are means over any states that are degenerate with them. Those within 0.3 eV can differ, since a flatter band nearby can outweigh that state.", "The rest of the states lies in shells that aren't named, such as most elements' outer s, or in no orbital, as between the atoms.", "These states are calculated without spin–orbit coupling, which would split I 5p.", "The remaining notes are on the crystal's structure and ground state.", "In a crystal of molecules, the gap in r²SCAN+rVV10 was typically 35 to 45% narrower than by G₀W₀ in our tests.", "With spin–orbit coupling a gap in r²SCAN+rVV10 is usually too narrow, so it needn't be nearer the real one than the gap without."], "caution": "Some of these results are doubtful; see the notes after them.", "values": {"filled_shells": {"C 2p": {"electrons_per_atom": 2.6, "centre_eV": -5.55, "lower_mark_eV": -9.8, "upper_mark_eV": -1.9}, "H 1s": {"electrons_per_atom": 0.6, "centre_eV": -5.63, "lower_mark_eV": -10.1, "upper_mark_eV": -1.3}, "O 2p": {"electrons_per_atom": 4.6, "centre_eV": -3.86, "lower_mark_eV": -8.6, "upper_mark_eV": -0.8}, "I 5p": {"electrons_per_atom": 5.0, "centre_eV": -0.92, "lower_mark_eV": -3.6, "upper_mark_eV": -0.1}}, "shares_within_0.3_eV_of_the_valence_band_top_percent": {"I 5p": 76, "O 2p": 14, "C 2p": 6, "H 1s": 3, "the rest": 1}, "shares_within_0.3_eV_of_the_conduction_band_bottom_percent": {"C 2p": 35, "I 5p": 35, "H 1s": 6, "O 2p": 4, "the rest": 20}, "shares_of_the_highest_filled_state_percent": {"I 5p": 71, "O 2p": 17, "C 2p": 7, "H 1s": 4, "the rest": 1}, "shares_of_the_lowest_empty_state_percent": {"C 2p": 35, "I 5p": 33, "H 1s": 7, "O 2p": 4, "the rest": 20}}, "structure": {"cell": {"a": 6.002, "b": 10.562, "c": 11.637}, "sites": [["C", "4a", 0.0632, 0.1823, 0.1608], ["C", "4a", 0.1109, 0.7068, 0.8058], ["C", "4a", 0.1069, 0.3223, 0.1422], ["C", "4a", 0.1721, 0.6334, 0.6959], ["C", "4a", 0.1974, 0.8424, 0.8047], ["C", "4a", 0.2486, 0.9007, 0.6157], ["H", "4a", 0.0402, 0.98, 0.3067], ["H", "4a", 0.0691, 0.2059, 0.6809], ["H", "4a", 0.1012, 0.6551, 0.3705], ["H", "4a", 0.1413, 0.1339, 0.8556], ["H", "4a", 0.1213, 0.3389, 0.0494], ["H", "4a", 0.1642, 0.8922, 0.8852], ["H", "4a", 0.1632, 0.8593, 0.5425], ["H", "4a", 0.1876, 0.5328, 0.7172], ["H", "4a", 0.193, 0.004, 0.0952], ["O", "4a", 0.0054, 0.651, 0.6109], ["O", "4a", 0.0769, 0.8899, 0.3109], ["O", "4a", 0.071, 0.1546, 0.2825], ["O", "4a", 0.0973, 0.9085, 0.7119], ["I", "4a", 0.2382, 0.6136, 0.9589]], "relaxed_in": "r²SCAN+rVV10", "starting_structure": "a measured one from the Crystallography Open Database"}, "ground_state": {"method": "r²SCAN+rVV10", "program": "our DFT code", "energy_above_hull_meV_per_atom": 263, "magnetic_order": "none"}, "notes_on_the_results": {"notes": ["What a shell has below the lowest energy that is counted, as in the 2s bands of N, O and F, is left out, so its count can be short. That limit may run through a band here, so the marks and centres of H 1s may depend on it.", "The remaining notes are on the crystal's structure and ground state.", "The ground state's band edges weren't searched for again with spin–orbit coupling, so its gap with that may be too wide."]}, "run_times": {"this_property": ["Our DFT code, r²SCAN+rVV10 single point with density of states (80 atoms, 36 k-points, 270-point k-mesh for the density of states): 7.6 min on 16 vCPUs (Intel Xeon)."]}}